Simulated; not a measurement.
{"formula": "Ga2S3", "space_group": "Cc", "property": "core-level shift in X-ray photoemission", "of": {"line": "Ga 2p", "reference": "gallium, in space group 64"}, "method": {"name": "r²SCAN without spin–orbit coupling, with a core electron taken out of one atom in a supercell of 40 atoms, and the valence electrons relaxed (ΔSCF). Our own script subtracts the reference crystal's result", "program": "VASP 6.6.1, with our DFT code and pydefect 0.10.1 for a charged supercell's images", "known_error": "In our tests on 31 lines of mostly covalent crystals with a gap and no oxygen or halogen, it missed the measured shifts by 0.3 eV on average, usually too high, and by about 0.9 in diamond, AlN and ZnS, while in ionic oxides most shifts were about 1 eV too high."}, "notes": ["The hole leaves the supercell charged. The screening part includes a correction of +0.39 eV for its periodic images, with the electrons' permittivity of 5.3 to 5.6 that our DFT code gives in r²SCAN.", "Counted from the valence band's top, as the known error's measurements of such crystals are too, a shift tells as much of that top as of the atom's charge. Counted from the Fermi level, as most spectra are, the line would lie higher by up to that top's real distance from the conduction band. The top is r²SCAN's, whose error differs between kinds of state, so a small shift between two crystals with unlike tops may be the functional's.", "The sites of Ga are numbered as the structure lists them, and a value without a site is the mean over its atoms.", "A positive shift is a higher binding energy than the reference's. The initial-state part is from the level's depth in the ground state, and the screening part is positive where the hole is screened less well than in the reference. Satellites, vibrations and surfaces are left out.", "The level's depth is from the crystal's own cell, and the screening part from two runs of the supercell with the same settings, with the hole and without. There the hole's atom is a species of its own, and the others may have softer PAW files.", "The reference was calculated at its measured structure.", "The remaining notes are on the crystal's structure and ground state.", "The gap in r²SCAN is typically 20 to 30% too narrow, by our tests."], "structure": {"cell": {"a": 11.254, "b": 6.459, "c": 7.059, "beta": 121.07}, "sites": [["Ga", "4a", 0, 0.0663, 0], ["Ga", "4a", 0.159, 0.4024, 0.4902], ["S", "4a", 0.0304, 0.4128, 0.1076], ["S", "4a", 0.202, 0.0894, 0.6343], ["S", "4a", 0.3631, 0.4129, 0.117]], "relaxed_in": "r²SCAN", "starting_structure": "a measured one from the Crystallography Open Database"}, "values": {"binding_energy_from_the_valence_band_top_eV": 1117.02, "binding_energy_shift_eV": 0.62, "initial_state_part_eV": -0.54, "screening_part_eV": 1.16, "binding_energy_from_the_valence_band_top_by_site_eV": {"Ga1": 1117.01, "Ga2": 1117.03}, "binding_energy_shift_by_site_eV": {"Ga1": 0.61, "Ga2": 0.63}, "initial_state_part_by_site_eV": {"Ga1": -0.55, "Ga2": -0.54}, "screening_part_by_site_eV": {"Ga1": 1.15, "Ga2": 1.16}, "counted_from": "the valence band's top", "reference_counted_from": "the Fermi level"}, "ground_state": {"method": "r²SCAN", "program": "our DFT code", "energy_above_hull_meV_per_atom": 0, "magnetic_order": "none"}, "run_times": {"this_property": ["Our DFT code, r²SCAN DFPT permittivity and Born charges with their ground state (10 atoms, 100 k-points, 100-point k-mesh for the density and further k-points of its own for the field's response): 34 s on 16 vCPUs (Intel Xeon).", "pydefect, image-charge correction: 2 s on 4 vCPUs (AMD EPYC).", "Its runs, timed or not, include those on its reference."]}}